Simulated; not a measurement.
{"what": "Modifying a surface, as before an etch: N replaced by O, on bare HfN(100)", "coverage": "8 exchanges in the cell, which is 9.8 per nm², or 1 for each (1×1) cell of the unreconstructed face", "series": "The coverage changes, through 1, 2, 4, 6 and 8 in the cell.", "method": "Plane-wave PAW DFT in our DFT code, with a smooth cutoff centred on 570 eV, a shifted 4×4 mesh, a dipole correction, and Gaussian smearing of 0.2 eV, extrapolated to zero. Slabs and gases were relaxed in r²SCAN+rVV10. RPBE and rev-vdW-DF2 are single points on the r²SCAN+rVV10 structures and lattice, and of those only rev-vdW-DF2 has dispersion. The cell keeps the untreated lattice, so a modified layer can be strained. Energies have no zero-point, thermal or spin–orbit terms, and none is a barrier. Each slab's energy had a search for lower electronic states, spin-polarised ones included. Each gas is the lowest of a few shapes, in each functional's own lowest spin, which needn't be the measured ground state.", "starting_surface": "Hf₃₂N₃₂, over 81.5 Å². The slab was cut from the bulk crystal, with 4 atomic layers. The lowest 2 are held at the bulk's places.", "search": "Basin hopping with short anneals, on the learned potentials PET-MAD-XS and PET-MAD-S (1.6), which have no spin, tried 19,125 structures, with the added atoms on the surface, in its bonds and beneath it. From the lowest, 200 more were tried on another learned potential. The lowest structures on like materials were also tried here, first on a learned potential. The surface's own atoms could move, but none was added or lost beyond the exchange, which fixes only the net composition. A structure didn't count if a molecule had come off, if two like added atoms had bonded, if one lay among the held atoms, or if it stood over 6 Å above the starting top. DFT calculated 19 of them and relaxed 4, with PET-MAD-S choosing the optimiser's steps. DFT ranked them without spin, apart from the few that had a search for lower states, and then tried 17 of the others again with spin. The lowest in this cell needn't be the real surface's form, nor one that it can reach.", "known_errors": "This surface's values haven't been checked against measurements. On elemental metals, r²SCAN+rVV10 overbound 14 measured adatoms by a mean 12% of their bonds (0.41 eV), and RPBE erred by 5%. Against nine measured enthalpies of reactions among main-group gases, the bare electronic energies were off by a mean 2% (0.16 eV) in r²SCAN+rVV10, 8% in RPBE, 5% in rev-vdW-DF2 and 2% in HSE06. Against four of tungsten's fluorides, which also lack spin–orbit coupling, r²SCAN+rVV10 overbound by a mean 7% (0.9 eV). Removal energies haven't been checked against measurements, and aren't etch rates. They can jump by several eV between coverages, with how well the hole heals. Of about 1,600 whose remaining atoms another calculation also reached, a fifth were over 10% lower with the rest in its lowest known form. RPBE's removal energies can be far below the others'. In one test each on Si, TiN and HfO₂, relaxing the slabs in RPBE at its own volume raised them by 1, 5 and 19% (up to 0.65 eV), which closed under a fifth of that difference. A second search, twice as hard and from another seed, ended over 0.05 eV a cell above or below the first in 3 of 78 plain overlayers, and in 33 of 76 rebuilt layers. Those 33 differed by a median 3% of the mean reaction energy (0.04 eV), and four by over 10%. On the same structures and one k-point, VASP differed from our DFT code by a mean 0.7% in both 173 reaction energies (0.01 eV) and 100 removal energies (0.03 eV). Lower structures can still have been missed. A rebuilt layer's shift of levels depends on the structure that its search ended in, which all the methods share. In 76 such layers a second search moved it by a mean 22% (0.24 eV) in r²SCAN+rVV10, and by up to 2 eV, with a change of sign. It moved 78 plain overlayers' shifts by a mean 4%, and seven of those by 0.05 to 0.5 eV.", "doubts": ["Some of these results are doubtful; see the notes after them."], "lowest_structure_in_r²SCAN+rVV10": "Back bonds broken in the cell, besides those of the atoms that were exchanged: 4. Added atoms that lie beneath a neighbour: 2. Atoms other than H, N, O, S and halogens that lie over 1.2 Å from the starting places that they best match: 4 Hf (up to 1.9 Å).", "reaction_energies_eV (negative is downhill)": [{"reaction": "N(surface) + H₂O(g) + 1/2 H₂(g) → O(surface) + NH₃(g)", "mean_from_the_starting_surface": {"r²SCAN+rVV10": -0.38, "RPBE": -0.45, "rev-vdW-DF2": -0.2}, "methods_on_its_sign": "they agree", "mean_from_6_to_8_in_the_cell": {"r²SCAN+rVV10": -0.98, "RPBE": -0.78, "rev-vdW-DF2": -0.91}}, {"reaction": "N(surface) + 1/2 O₂(g) → O(surface) + 1/2 N₂(g)", "mean_from_the_starting_surface": {"r²SCAN+rVV10": -1.87, "RPBE": -2.01, "rev-vdW-DF2": -1.79}, "methods_on_its_sign": "they agree"}], "taking_off_an_atom": {"about": "The energy to take one atom of the surface into the gas, alone or with ligands from within 5 Å. PET-MAD-S ranked up to 12 unlike atoms that have enough within that reach, mostly with only their own and the nearest others, and DFT relaxed what the easiest of those left behind. That had no further search, so each value is an upper bound on its reaction's energy in this cell. A lone atom was taken from a modified site. Bonds and moves are net changes, since a like atom can drop into the hole. Only these products were tried.", "from_this_surface": [{"leaves_as": "Hf(g)", "its_unpaired_electrons_in_r²SCAN+rVV10": 2, "energy_eV": {"r²SCAN+rVV10": 9.25, "RPBE": 7.43, "rev-vdW-DF2": 8.95}, "methods_on_the_sign": "they agree", "bonds_cut": {"Hf–N": 2, "Hf–O": 3}, "atoms_tried": 5, "largest_move_of_the_rest_Å": 0.45, "doubts": ["Some of these results are doubtful; see the notes after them."], "notes_on_the_results": {"doubts": ["It's magnetic in r²SCAN+rVV10 (1.2 μB over all atoms) but hardly or not at all in RPBE, so that may be r²SCAN's known excess of magnetism."]}}, {"leaves_as": "HfO₂(g)", "its_unpaired_electrons_in_r²SCAN+rVV10": 0, "energy_eV": {"r²SCAN+rVV10": 11.63, "RPBE": 8.56, "rev-vdW-DF2": 10.59}, "methods_on_the_sign": "they agree", "bonds_cut": {"Hf–N": 2, "Hf–O": 6}, "net_bonds_gained_by_the_rest": {"Hf–N": 1}, "its_ligands": "It had 2 of its 2 ligands already.", "atoms_tried": 5, "largest_move_of_the_rest_Å": 0.82, "doubts": ["Some of these results are doubtful; see the notes after them."], "notes_on_the_results": {"doubts": ["It's magnetic in r²SCAN+rVV10 (1.2 μB over all atoms) but hardly or not at all in RPBE, so that may be r²SCAN's known excess of magnetism."]}}, {"leaves_as": "NO(g)", "its_unpaired_electrons_in_r²SCAN+rVV10": 1, "energy_eV": {"r²SCAN+rVV10": 12.06, "RPBE": 10.33, "rev-vdW-DF2": 11.35}, "methods_on_the_sign": "they agree", "bonds_cut": {"Hf–N": 4, "Hf–O": 2}, "its_ligands": "It had none of its 1 ligand, and took 1 from other atoms.", "atoms_tried": 1, "largest_move_of_the_rest_Å": 0.23, "doubts": ["Some of these results are doubtful; see the notes after them."], "notes_on_the_results": {"doubts": ["It's magnetic in r²SCAN+rVV10 (1.6 μB over all atoms) but hardly or not at all in RPBE, so that may be r²SCAN's known excess of magnetism."]}}], "from_the_starting_surface": [{"leaves_as": "Hf(g)", "its_unpaired_electrons_in_r²SCAN+rVV10": 2, "energy_eV": {"r²SCAN+rVV10": 8.68, "RPBE": 7.59, "rev-vdW-DF2": 8.72}, "methods_on_the_sign": "they agree", "bonds_cut": {"Hf–N": 5}, "atoms_tried": 1, "largest_move_of_the_rest_Å": 0.16}]}, "the_modified_layer": {"about": "All in r²SCAN+rVV10, as means over each group. For the surface's own atoms, two numbers are the values before and after the modification. Bonds are judged by distance. A back bond joins two of the starting surface's atoms, other than H and terminal groups, and counts as broken once it's 25% longer or another atom has gone into it. ICOHP (more negative for a stronger covalent bond, and not a bond energy) and the bond order ICOBI come from our DFT code's own, still provisional projection, and compare only between bonds of the same elements. Bader's charges are left out where their basins are in doubt. Löwdin's depend on the projection, and show only trends.", "added_atoms": [{"atoms": "4 O, bonded to 3 Hf", "height_over_those_Å": 0.83, "Bader_charge_e": -1.36, "Löwdin_charge_e": -0.66, "O–Hf": {"length_Å": 2.081, "range_Å": [2.05, 2.14], "ICOHP_eV": -5.01, "ICOBI": 0.62}}, {"atoms": "2 O, bonded to 4 Hf, with at least one of those over 0.6 Å above it", "height_over_those_Å": 0.27, "Bader_charge_e": -1.43, "Löwdin_charge_e": -0.68, "O–Hf": {"length_Å": 2.156, "range_Å": [2.11, 2.2], "ICOHP_eV": -3.96, "ICOBI": 0.45}}, {"atoms": "2 O, bonded to 2 Hf", "height_over_those_Å": 0.98, "Bader_charge_e": -1.29, "Löwdin_charge_e": -0.65, "O–Hf": {"length_Å": 1.949, "ICOHP_eV": -7.24, "ICOBI": 0.96}}], "lowest_and_highest_added_atom_over_the_starting_top_Å": [-0.22, 1.65], "mean_distance_to_the_nearest_like_added_atom_Å": {"O": 2.65}, "the_surface's_atoms": [{"atoms": "4 Hf, bonded to 1 O of the added atoms", "rise_Å": 0.02, "Bader_charge_e": [1.99, 1.52], "change_of_Löwdin_charge_e": -0.12, "back_bonds_an_atom": {"before": 5.5, "kept": 3.0, "lost_in_the_exchange": 2.5, "new": {"Hf": 0.5}}, "kept_back_bonds": {"to": "N", "length_Å": [2.238, 2.234], "ICOHP_eV": [-3.76, -3.84], "ICOBI": [0.496, 0.522]}}, {"atoms": "1 Hf, bonded to 2 O of the added atoms", "rise_Å": 0.87, "Bader_charge_e": [2.04, 2.46], "change_of_Löwdin_charge_e": 0.45, "back_bonds_an_atom": {"before": 5.0, "kept": 2.0, "broken": 1.0, "lost_in_the_exchange": 2.0}, "kept_back_bonds": {"to": "N", "length_Å": [2.263, 2.108], "ICOHP_eV": [-3.99, -5.58], "ICOBI": [0.564, 0.783]}}, {"atoms": "2 Hf, bonded to 3 O of the added atoms", "rise_Å": 0.05, "Bader_charge_e": [2.04, 2.02], "change_of_Löwdin_charge_e": 0.16, "back_bonds_an_atom": {"before": 5.0, "kept": 2.0, "lost_in_the_exchange": 3.0}, "kept_back_bonds": {"to": "N", "length_Å": [2.202, 2.171], "ICOHP_eV": [-4.22, -4.62], "ICOBI": [0.619, 0.651]}}, {"atoms": "3 Hf, bonded to 4 O of the added atoms", "rise_Å": 0.75, "Bader_charge_e": [2.04, 1.92], "change_of_Löwdin_charge_e": 0.22, "back_bonds_an_atom": {"before": 5.0, "kept": 0.0, "broken": 1.0, "lost_in_the_exchange": 4.0, "new": {"Hf": 1.3}}}], "broken_back_bonds_in_the_cell": 4, "the_cell's_net_and_summed_absolute_moments_μB": {"after": [1.11, 1.1], "note": "1.1 of that last sum lies on the held atoms at the slab's back, and not in the modified layer."}}, "levels_eV": {"work_function_before_and_after": {"r²SCAN+rVV10": [2.45, 3.58], "RPBE": [2.22, 3.38], "rev-vdW-DF2": [2.84, 3.87]}, "its_change": {"r²SCAN+rVV10": 1.13, "RPBE": 1.17, "rev-vdW-DF2": 1.03}}, "other_structures": {"others_that_r²SCAN+rVV10_relaxed_to_within_0.01_to_0.2_eV_a_cell": 2, "some_with_other_sites_or_bonds (which needn't be the next lowest)": [{"r²SCAN+rVV10_energy_above_this_one_eV_a_cell": 2.33, "added_atoms": "4 O bonded to 2 Hf; 4 O bonded to 5 Hf. Broken bonds of the surface's own: 0."}]}, "structure": {"about": "Relaxed in r²SCAN+rVV10, in Cartesian Å, and without its 32 deepest atoms.", "cell": [[9.03, 0.0, 0.0], [0.0, 9.03, 0.0], [0.0, 0.0, 26.0]], "added": ["O 8.91 4.47 10.50", "O 2.38 6.81 10.50", "O 7.59 1.22 10.03", "O 3.70 1.04 10.02", "O 5.80 3.15 10.01", "O 5.49 8.14 10.01", "O 1.88 0.01 8.62", "O 0.38 2.25 8.62"], "others": ["Hf 1.13 5.64 9.56", "Hf 7.77 3.27 9.47", "Hf 3.51 8.01 9.47", "Hf 5.64 1.13 9.36", "N 8.77 7.02 8.77", "N 2.52 4.27 8.77", "Hf 6.58 6.94 8.75", "Hf 4.70 4.34 8.75", "Hf 8.77 0.14 8.73", "Hf 2.51 2.12 8.73", "Hf 2.26 4.53 6.59", "Hf 9.03 6.76 6.59", "N 0.04 4.55 6.58", "N 2.22 6.74 6.58", "N 9.01 0.03 6.56", "N 2.28 2.23 6.56", "N 4.52 4.49 6.54", "N 6.76 6.79 6.54", "Hf 6.83 4.57 6.51", "Hf 4.46 6.72 6.51", "Hf 6.72 0.01 6.50", "Hf 4.57 2.24 6.50", "Hf 0.04 2.33 6.48", "Hf 2.22 8.96 6.48"]}, "notes_on_the_results": {"doubts": ["It's magnetic in r²SCAN+rVV10 (1.1 μB over all atoms) but hardly or not at all in RPBE, so that may be r²SCAN's known excess of magnetism."]}, "run_times": ["r²SCAN+rVV10 relaxation of the starting surface in our DFT code, with other functionals' single points (64 atoms): 7,246 s on 16 vCPUs (Intel Xeon).", "r²SCAN+rVV10 relaxations of a gas in our DFT code, with other functionals' single points, 8 runs (1 to 4 atoms): 29 to 1,340 s each on 8 vCPUs (AMD EPYC, AMD EPYC 9755, Intel Xeon).", "relaxations with the treatment undone, on the learned potential PET-MAD-S (1.6): 67 s on 32 vCPUs (AMD EPYC 9755).", "r²SCAN+rVV10 relaxations of the surfaces that products leave behind, in our DFT code, with other functionals' single points, 2 runs (61 to 63 atoms): 1,274 to 14,851 s each on 32 vCPUs (AMD EPYC, Intel Xeon Platinum 8488C).", "basin hopping on the learned potentials PET-MAD-XS and PET-MAD-S (1.6), 2 runs (64 atoms): 805 to 1,048 s each on 16 vCPUs (AMD EPYC, Intel Xeon).", "random changes to structures, with no calculation: 7 s on 4 vCPUs (Intel Xeon).", "relaxations with a learned potential, and not DFT, 3 runs (64 atoms): 1 to 16 s each on one shared H100.", "r²SCAN+rVV10 relaxations of a coverage's candidates in our DFT code, with other functionals' single points, 2 runs (64 atoms): 4,014 to 9,642 s each on 32 vCPUs (AMD EPYC, AMD EPYC 9755)."]}